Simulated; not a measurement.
{"formula": "Fe3B7O14", "space_group": "Cc", "property": "dielectric response", "method": {"name": "r²SCAN+U (U = 2.5 eV on Fe) finite displacements for the vibrations and the Born charges, by forces and Berry phases, and HSE06 perturbation theory for the electronic permittivity, at 0 K, in its magnetic order", "program": "dft", "known_error": "In our tests of this method on magnetic insulators in which HSE06 gave a value, most of them with a U, the electronic permittivity was typically 5% from the measured one (12 crystals, whose mean errors reached 10%), and the static one typically 7% (15, many measured at room temperature, whose mean errors reached 21%)."}, "notes": ["Perturbation theory here doesn't take r²SCAN with spin, so the electronic permittivity is HSE06's, on the same structure.", "The indices and the reflectance, at normal incidence, hold well below the gap and above the vibrations, and the polarisability is by Clausius and Mossotti's relation. A single permittivity is a mean over directions, and the single index and the reflectance follow from the mean electronic permittivity. The principal indices are listed lowest first, and the birefringence is their spread.", "Tensors have x along a and y in the plane of a and b, and a Born tensor is that of the atom at its site's listed position, with a row for each direction of the field. An element's sites are numbered in the structure's order.", "The listed frequencies are harmonic, at Γ and transverse, with each degenerate set given once. Stability away from Γ wasn't calculated.", "The static permittivity is for a cell that keeps its shape, so it leaves out any part from a piezoelectric strain.", "The remaining notes are on the crystal's structure and ground state.", "In our tests on oxides, the gap in r²SCAN with a U missed measured ones by 0.5 eV on average, and was about as often too wide as too narrow.", "r²SCAN+U can choose the wrong magnetic order, or give one to a crystal that really has none.", "With a U, an order of the d orbitals can distort a crystal far more than it really does."], "caution": "Some of these results are doubtful; see the notes after them.", "values": {"static_permittivity": 7.19, "electronic_permittivity": 3.14, "ionic_permittivity": 4.05, "refractive_index": 1.77, "principal_refractive_indices": [1.701, 1.793, 1.818], "birefringence": 0.116, "reflectance_below_the_gap": 0.077, "electronic_polarisability_Å3_per_formula_unit": 21.8, "static_permittivity_tensor": [[7.71, 0, 0.08], [0, 7.59, 0], [0.08, 0, 6.25]], "electronic_permittivity_tensor": [[3.21, 0, 0], [0, 3.3, 0], [0, 0, 2.89]], "born_charges_e": [{"site": "Fe1", "mean": 3.01, "tensor": [[3.23, 0.19, 0.12], [0.16, 3.1, -0.27], [0.2, -0.46, 2.69]]}, {"site": "Fe2", "mean": 2.27, "tensor": [[2.34, -0.12, 0.17], [-0.05, 2.59, 0.24], [0.27, 0.37, 1.88]]}, {"site": "Fe3", "mean": 2.26, "tensor": [[2.44, 0.07, -0.28], [0.21, 2.46, 0.09], [-0.48, 0.05, 1.89]]}, {"site": "B1", "mean": 2.49, "tensor": [[2.41, 0.2, -0.32], [0.16, 2.47, 0.29], [0.12, -0.1, 2.58]]}, {"site": "B2", "mean": 2.43, "tensor": [[2.89, 0.19, -0.02], [0.13, 3.12, 0.06], [0, 0.15, 1.28]]}, {"site": "B3", "mean": 2.4, "tensor": [[2.71, 0.11, 0.43], [0.04, 2.25, -0.07], [0.11, 0.08, 2.26]]}, {"site": "B4", "mean": 2.48, "tensor": [[2.63, -0.19, -0.04], [0.01, 2.29, -0.13], [0.07, 0.12, 2.52]]}, {"site": "B5", "mean": 2.51, "tensor": [[2.33, 0.13, 0.18], [0.15, 2.69, -0.18], [0.08, 0.05, 2.53]]}, {"site": "B6", "mean": 2.46, "tensor": [[2.38, -0.11, 0.02], [-0.07, 2.65, 0.48], [-0.13, 0.19, 2.35]]}, {"site": "B7", "mean": 2.43, "tensor": [[2.43, 0.25, -0.26], [0.56, 2.3, -0.16], [-0.26, 0.02, 2.56]]}, {"site": "O1", "mean": -1.77, "tensor": [[-2.47, 0.09, 0.25], [0.08, -1.81, 0.37], [0.05, 0.35, -1.04]]}, {"site": "O2", "mean": -1.78, "tensor": [[-1.82, -0.54, -0.28], [-0.34, -1.27, 0.04], [-0.24, 0.21, -2.24]]}, {"site": "O3", "mean": -1.85, "tensor": [[-1.92, 0.09, -0.52], [0.04, -2.57, -0.2], [-0.41, -0.29, -1.06]]}, {"site": "O4", "mean": -1.71, "tensor": [[-1.72, 0.01, -0.4], [-0.03, -2.02, -0.5], [-0.49, -0.48, -1.38]]}, {"site": "O5", "mean": -1.73, "tensor": [[-1.27, 0.08, -0.07], [0.15, -2.01, 0.13], [0.02, 0.21, -1.92]]}, {"site": "O6", "mean": -1.8, "tensor": [[-2.11, -0.48, 0.21], [-0.57, -2.25, -0.32], [0.25, -0.33, -1.06]]}, {"site": "O7", "mean": -1.88, "tensor": [[-2.21, 0, 0], [-0.14, -2.13, -0.02], [0.04, -0.07, -1.31]]}, {"site": "O8", "mean": -1.72, "tensor": [[-1.18, 0.11, 0.23], [0.07, -1.71, -0.33], [0.31, -0.2, -2.27]]}, {"site": "O9", "mean": -1.74, "tensor": [[-1.97, 0.07, 0.59], [0.07, -1.91, 0.16], [0.6, 0.17, -1.35]]}, {"site": "O10", "mean": -1.79, "tensor": [[-1.68, 0.32, 0.03], [0.34, -1.42, -0.38], [0.04, -0.38, -2.25]]}, {"site": "O11", "mean": -1.77, "tensor": [[-1.91, 0.29, 0.17], [0.35, -1.14, 0.04], [0.06, -0.17, -2.26]]}, {"site": "O12", "mean": -1.78, "tensor": [[-1.98, -0.03, -0.12], [-0.28, -1.95, 0.7], [-0.05, 0.67, -1.43]]}, {"site": "O13", "mean": -1.76, "tensor": [[-1.68, -0.43, -0.19], [-0.44, -1.66, -0.21], [-0.24, -0.11, -1.94]]}, {"site": "O14", "mean": -1.66, "tensor": [[-1.88, -0.19, 0.12], [-0.18, -2.07, 0.17], [0.08, 0.1, -1.04]]}], "infrared_active_frequencies_cm-1": [121, 122, 157, 159, 162, 166, 169, 177, 178, 183, 184, 185, 190, 192, 205, 208, 208, 214, 219, 225, 226, 226, 230, 245, 255, 257, 258, 277, 304, 304, 321, 327, 330, 332, 346, 356, 356, 357, 374, 376, 383, 393, 400, 408, 416, 424, 438, 445, 451, 452, 458, 458, 471, 472, 489, 492, 497, 514, 516, 523, 533, 536, 555, 559, 561, 582, 584, 588, 593, 594, 613, 619, 621, 627, 630, 634, 634, 635, 644, 670, 672, 678, 678, 709, 716, 737, 737, 742, 756, 773, 773, 784, 790, 792, 800, 803, 838, 844, 856, 866, 876, 884, 901, 905, 926, 933, 937, 951, 951, 959, 964, 976, 976, 988, 991, 999, 1012, 1019, 1045, 1050, 1060, 1066, 1066, 1075, 1085, 1088, 1101, 1106, 1111, 1138, 1149, 1156, 1174, 1189, 1190, 1195, 1204, 1356, 1367, 1394, 1403], "permittivity_that_each_adds": [0.0, 0.0, 0.03, 0.04, 0.05, 0.01, 0.04, 0.02, 0.0, 0.03, 0.02, 0.03, 0.04, 0.0, 0.1, 0.19, 0.32, 0.0, 0.0, 0.21, 0.0, 0.04, 0.04, 0.38, 0.19, 0.01, 0.12, 0.0, 0.0, 0.0, 0.0, 0.05, 0.02, 0.04, 0.01, 0.0, 0.0, 0.01, 0.01, 0.02, 0.0, 0.0, 0.01, 0.0, 0.02, 0.04, 0.01, 0.09, 0.0, 0.01, 0.0, 0.01, 0.0, 0.0, 0.01, 0.0, 0.0, 0.0, 0.0, 0.0, 0.0, 0.0, 0.0, 0.01, 0.01, 0.0, 0.0, 0.01, 0.02, 0.01, 0.03, 0.0, 0.05, 0.03, 0.02, 0.0, 0.01, 0.01, 0.02, 0.0, 0.0, 0.01, 0.0, 0.01, 0.01, 0.02, 0.03, 0.0, 0.0, 0.02, 0.01, 0.0, 0.01, 0.0, 0.01, 0.03, 0.0, 0.04, 0.03, 0.0, 0.07, 0.23, 0.04, 0.02, 0.03, 0.0, 0.07, 0.01, 0.09, 0.01, 0.1, 0.02, 0.0, 0.05, 0.14, 0.05, 0.07, 0.0, 0.01, 0.02, 0.0, 0.02, 0.01, 0.01, 0.0, 0.01, 0.0, 0.0, 0.01, 0.0, 0.02, 0.01, 0.02, 0.01, 0.0, 0.0, 0.02, 0.04, 0.0, 0.04, 0.0], "other_optical_frequencies_cm-1": [], "highest_polar_longitudinal_frequency_cm-1": 1433}, "structure": {"cell": {"a": 14.727, "b": 8.488, "c": 8.597, "beta": 125.33}, "sites": [["Fe", "4a", 0, 0.0562, 0], ["Fe", "4a", 0.0004, 0.4402, 0.0105], ["Fe", "4a", 0.3102, 0.2516, 0.5114], ["B", "4a", 0.0102, 0.2532, 0.7166], ["B", "4a", 0.1507, 0.2486, 0.6515], ["B", "4a", 0.185, 0.2518, 0.0563], ["B", "4a", 0.2545, 0.0016, 0.7184], ["B", "4a", 0.2553, 0.492, 0.7172], ["B", "4a", 0.3361, 0.0962, 0.0549], ["B", "4a", 0.3364, 0.4026, 0.0518], ["O", "4a", 0.0714, 0.3323, 0.6506], ["O", "4a", 0.082, 0.1743, 0.9032], ["O", "4a", 0.1457, 0.0865, 0.6447], ["O", "4a", 0.1627, 0.4115, 0.0766], ["O", "4a", 0.2317, 0.163, 0.2306], ["O", "4a", 0.2315, 0.3256, 0.6499], ["O", "4a", 0.2696, 0.251, 0.0059], ["O", "4a", 0.2746, 0.485, 0.4016], ["O", "4a", 0.2794, 0.0273, 0.58], ["O", "4a", 0.3472, 0.0566, 0.9037], ["O", "4a", 0.359, 0.4662, 0.2321], ["O", "4a", 0.4407, 0.3707, 0.0769], ["O", "4a", 0.445, 0.1271, 0.23], ["O", "4a", 0.4658, 0.2666, 0.5798]], "relaxed_in": "r²SCAN+U (U = 2.5 eV on Fe)", "starting_structure": "a guess, made by putting other elements into another crystal's structure, and relaxing or resizing it with learned potentials"}, "ground_state": {"method": "r²SCAN+U", "program": "dft", "energy_above_hull_meV_per_atom": 0, "magnetic_order": "ferrimagnetic"}, "notes_on_the_results": {"notes": ["Of the 4.05 that the ions add to the mean permittivity, 0.38 comes from the vibration at 245 cm⁻¹ (kinetic energy 68% Fe and 27% O). The lowest vibration that adds 0.1 or more is at 208 cm⁻¹ (47% Fe, 43% O and 10% B), and adds 0.19. The polar vibrations' mean frequency, weighted by what each adds and taken over inverse squares, is 300 cm⁻¹. That leaves out those under 162 cm⁻¹, which together add only 0.07.", "The lowest optical vibration's kinetic energy is 78% Fe and 19% O, and the highest one's 74% B and 26% O.", "Where the gap without exact exchange is narrow or closed, as it is here, HSE06's electronic permittivity can be far off.", "For comparison, the crystal was relaxed again and calculated wholly in PBEsol, with a U of 3.5 eV on Fe. Its volume there is 0.1% smaller. Its gap on the k-mesh is then 1.17 eV. That gives a mean electronic permittivity of 3.57 and a static one of 7.66, with the lowest vibration at 119 cm⁻¹. That relaxation, and any run in PBEsol with phonons or Berry phases, count in this record's times, but not in its values.", "The remaining notes are on the crystal's structure and ground state.", "The crystal's relaxation began in space group R3c with 48 atoms in the primitive cell, and didn't keep that symmetry.", "Against the structure on which the magnetic orders were first compared, the lowest one's relaxation shifts atoms by up to 0.16 Å."]}, "run_times": {"this_property": ["r²SCAN+U finite-difference Γ-point phonons with their ground state (48 atoms, 48 k-points, spin-polarised): 4.0 h on 16 vCPUs (Intel Xeon).", "r²SCAN+U single point with Berry-phase polarisation, 145 runs (48 atoms, 4×4×4 k-mesh, spin-polarised): 63 s to 5.3 min each on 16 vCPUs, summing to 5.9 h.", "HSE06 single point (48 atoms, 16 k-points, spin-polarised): 16 min on 16 vCPUs (Intel Xeon).", "HSE06 DFPT permittivity and Born charges with their ground state (48 atoms, 16 k-points, further k-points of its own for the field's response, spin-polarised): 18 min on 32 vCPUs (Intel Xeon).", "PBEsol+U single point, 3 runs (48 atoms, spin-polarised): from 21 s (3×3×3 k-mesh) to 56 s (108 k-points) on 16 vCPUs, summing to 1.7 min.", "PBEsol+U search for the lowest filling of the orbitals (48 atoms, 9 k-points, spin-polarised, light settings): 7.1 min on 4 vCPUs (Intel Xeon).", "PBEsol+U relaxation (48 atoms, 3×3×3 k-mesh, spin-polarised, 8 steps): 41 s on 16 vCPUs (AMD EPYC).", "PBEsol+U single point with band energies, 2 runs (48 atoms, 108 k-points, spin-polarised): 70 s (bands at 28 k-points) and 2.8 min (bands at 74 k-points) on 16 vCPUs.", "PBEsol+U DFPT Γ-point phonons, permittivity and Born charges with their ground state (48 atoms, 48 k-points, further k-points of its own for the field's response, spin-polarised): 49 min on 16 vCPUs (Intel Xeon).", "Together these used 188 vCPU-hours."]}}